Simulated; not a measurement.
{"formula": "Hf2ON2", "space_group": "I4/mmm", "property": "point defect", "of": {"defect": "Fe on Hf's site"}, "method": {"name": "r²SCAN supercell at one k-point, searched from several starting structures in PBEsol, relaxed in VASP, given its energies by single points in our DFT code, corrected for its size, and set against HSE06's band edges", "program": "VASP 6.6.1 for the supercells' structures, with our DFT code for their energies, our DFT code for the band edges and the permittivity, and pydefect 0.10.1 for the correction", "known_error": "Twenty-nine levels of Ti to Cu, nearly all in tetrahedral semiconductors, were 0.2 eV from measured ones on average, but both in gaps of over 3.5 eV were 0.8 too high; formation energies were 0.5 eV off for Schottky and Frenkel pairs, nearly all in halides, and a like calculation of neutral oxygen vacancies was 0.8 eV off. All those tests but the oxygen vacancies' had VASP's energies for the supercells, and not our DFT code's. The cells weren't relaxed again in our DFT code, which would usually change the energies only slightly. A capture's relaxation and emission peak are more sensitive to that."}, "notes": ["Charges from +4 to −4 were calculated, in a supercell of 60 atoms whose images lie 10.9 Å apart. There, at one mean-value k-point, away from Γ, VASP relaxed 42 defect structures with PBEsol, and then, with r²SCAN, the best at each charge that the defect held. A relaxation stops, often at its first step in the second functional, once it is predicted to gain under 4 meV more in the first or 8 meV in the second, and that gain is counted. One that runs out of steps may have up to 50 meV left. The size correction (after Kumagai and Oba) uses a static permittivity of 6.4 to 15.0 by axis.", "N₂ and O₂ are taken as no richer than at 1000 K and 1 bar, and all else is at 0 K.", "The remaining notes are on the crystal's structure and ground state.", "The gap in r²SCAN is typically 20 to 30% too narrow, by our tests."], "caution": "Some of these results are doubtful; see the notes after them.", "structure": {"cell": {"a": 3.991, "c": 10.852}, "sites": [["Hf", "4e", 0, 0, 0.179], ["O", "2a", 0, 0, 0], ["N", "4d", 0, 0.5, 0.25]], "relaxed_in": "r²SCAN", "starting_structure": "a calculated one from the Open Quantum Materials Database"}, "values": {"host_band_gap_eV": 3.02, "stable_charges": [0, -1, -2], "transition_levels": [{"charges": "0/-1", "above_valence_band_eV": 1.36, "below_conduction_band_eV": 1.67}, {"charges": "-1/-2", "above_valence_band_eV": 2.81, "below_conduction_band_eV": 0.22}], "formation_energy_with_fermi_level_at_valence_band_top_eV": {"0": 3.35, "-1": 4.71, "-2": 7.52}, "formation_energy_with_fermi_level_in_mid_gap_eV": 3.2, "growth_for_these_energies": {"favours_the_defect": "most", "chemical_potentials_from_elements_at_0_K_eV": {"Fe": 0.0, "Hf": -3.0}, "in_equilibrium_with": ["the phases into which the crystal would decompose, in its place", "elemental Fe", "N₂ gas at 1000 K and 1 bar", "solid Hf₃O₃N₂ from our own calculations"]}, "unpaired_electrons": {"0": 4, "-1": 5, "-2": 4}, "capture_of_a_carrier": {"charge_before": 0, "captures": "electron", "zero_phonon_line_eV": 1.67, "relaxation_energy_eV": 0.78, "mean_phonon_energy_meV": 76, "huang_rhys_factor": 10.4, "classical_barrier_to_nonradiative_capture_eV": 0.25, "emission_peak_if_radiative_eV": 0.88, "emission_width_at_300_K_eV": 0.6}}, "ground_state": {"method": "r²SCAN", "program": "our DFT code", "energy_above_hull_meV_per_atom": 46, "magnetic_order": "none"}, "notes_on_the_results": {"notes": ["Aligned by the mean electrostatic potential, HSE06's valence-band top lies 0.43 eV below r²SCAN's, and its conduction-band bottom 0.21 eV above r²SCAN's, whose gap is 2.38 eV with the supercell's settings. These values leave out spin–orbit coupling, which hardly changes the ground state's gap. Unless it is said below, a deep level stays put while those edges move, so its depth changes by that edge's shift.", "The formation energies and levels are from single points in our DFT code with r²SCAN, at the same k-point, on the structures that VASP relaxed: the perfect cell's and the defect's at charges of +2, 0, −1, −2, −3 and −4. The elements' energies are our DFT code's too, as the chemical potentials are. The structures, the spins, the orbitals that decide which states count and the relaxation that follows a capture are VASP's. So are r²SCAN's own gap and band edges above. Any other structure's energy is VASP's, plus the two codes' difference at the nearest of those charges.", "At a charge of −2, with four unpaired electrons and 90% of the atoms' spin on one Fe, it has 1 O at 1.92 Å and 4 N at 2.21 Å, where Hf had 1 O at 1.94 Å and 4 N at 2.14 Å. At a charge of −1, with five unpaired electrons and 84% of the atoms' spin on one Fe, it has 1 O at 1.88 Å and 4 N at 2.13 Å, where Hf had 1 O at 1.94 Å and 4 N at 2.14 Å. At a charge of 0, with four unpaired electrons and 87% of the atoms' spin on one Fe, it has 1 O at 1.92 Å and 4 N at 2.01 Å, where Hf had 1 O at 1.94 Å and 4 N at 2.14 Å.", "These energies put the crystal 43 meV per atom above its competing phases of other formulas, so it is taken as level with them, which narrows the chemical potentials' range or fixes them.", "At a charge of 0 the defect can capture an electron from the conduction-band bottom, which frees 1.67 eV. The atoms then move, by 1.7 amu^½ Å in mass-weighted distance, and give 0.78 eV to phonons, so the emission peaks at 0.88 eV. Of that relaxation, 0.24 eV is the correction for the cell's size, mostly for the ions' polarisation beyond it. The motion and its forces are only those within the cell. By the forces that set off that motion, the phonons' mean energy is 76 meV, and so the Huang–Rhys factor is 10. That makes the band 0.57 eV wide at half its height in the cold, and 0.60 eV at 300 K. The two states' parabolas cross 0.25 eV up, which is the classical barrier to capture without light. Any error in HSE06's gap passes into these energies. Stiff modes rule the phonons' mean energy, so the Huang–Rhys factor is a lower bound. This isn't the light of a transition within Fe's own d or f shells, which wasn't calculated. In our tests in GaN, this method's emission peaks were 0.15 to 0.9 eV too low.", "Where Fe has a partly filled d or f shell, its levels are less sure, since r²SCAN misplaces such a shell. That near the conduction-band bottom, and at so high a charge, (−1/−2) may not lie in the gap at all, given the error of the correction for the cell's size.", "With the Fermi level at the valence-band top, the formation energy is 4.45 eV at a charge of +2, 11.72 eV at −3 and 16.97 eV at −4. By these runs those charges are never stable, and in a larger cell the defect may not keep them.", "Only the nearest neighbours are listed, so longer bonds may be left out. HSE06 often makes so wide a gap too narrow, by a few tenths of an eV or, in the widest, by over 2 eV, so levels may lie further from one edge or both than is given, and one just inside the true gap may be missed. The edges' error also passes into the formation energies of charged states, and of those with a shallow or localised carrier.", "The remaining notes are on the crystal's structure and ground state.", "The crystal's relaxation began in space group C2/m with 5 atoms in the primitive cell, and ended within 0.03 Å of the higher symmetry of space group I4/mmm.", "The crystal lies 46 meV per atom above another structure of this formula, one from the Materials Project in space group P1."]}, "run_times": {"this_property": ["Our DFT code, r²SCAN single point, 9 runs: from 4 s (5 atoms, 128 k-points) to 2.1 min (60 atoms, 1 k-point, spin-polarised, charged cell) on 4 vCPUs, summing to 10 min.", "Our DFT code, HSE06 single point with band energies (5 atoms, 128 k-points, bands at 5 k-points): 42 s on 16 vCPUs (AMD EPYC).", "Our DFT code, r²SCAN single point with band energies (5 atoms, 243 k-points, bands at 4 k-points): 5 s on 4 vCPUs (AMD EPYC).", "Our DFT code, r²SCAN DFPT Γ-point phonons, permittivity and Born charges with their ground state (5 atoms, 192 k-points, 768-point k-mesh for the field's response in a reduced basis, 2,160-point k-mesh for the sum of the electric susceptibility): 2.3 min on 16 vCPUs (AMD EPYC).", "pydefect, finite-size charge corrections, 46 runs: 1 to 4 s each on 4 vCPUs, summing to 1.7 min.", "Its runs, timed or not, include those on the perfect crystal, and any on an element, but not those behind its hull of competing phases."]}}